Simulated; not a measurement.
{"formula": "Cs3OCl", "space_group": "Pnma", "property": "band gap", "method": {"name": "HSE06, without phonons or spin–orbit coupling, but for the values that name the coupling", "program": "dft", "known_error": "In our tests on 150 semiconductors to which it gave 1 to 4 eV, HSE06 missed the measured gap by 0.3 eV on average, and was up to about 1 eV too narrow in ionic ones."}, "notes": ["Coordinates of k are in the reciprocal axes of the conventional cell."], "caution": "The crystal's structure or ground state is in some doubt; see the notes after the results.", "values": {"band_gap_eV": 3.06, "gap_type": "indirect, but nearly direct", "valence_top_at": "zone-boundary point k = (0.5, 0.5, 0.5)", "conduction_bottom_at": "Γ", "least_direct_gap_eV": 3.09, "least_direct_gap_at": "Γ", "band_gap_with_spin_orbit_eV": 3.05}, "structure": {"cell": {"a": 9.389, "b": 4.379, "c": 16.178}, "sites": [["Cs", "4c", 0.0301, 0.25, 0.1006], ["Cs", "4c", 0.1714, 0.25, 0.5007], ["Cs", "4c", 0.2875, 0.25, 0.7894], ["O", "4c", 0.1639, 0.25, 0.9377], ["Cl", "4c", 0.4237, 0.25, 0.1708]], "relaxed_in": "r²SCAN+rVV10", "starting_structure": "a measured one from the Crystallography Open Database"}, "ground_state": {"method": "r²SCAN+rVV10", "program": "dft", "energy_above_hull_meV_per_atom": 0, "band_gap_eV": 2.32, "magnetic_order": "none"}, "notes_on_the_results": {"notes": ["The gap with spin–orbit coupling is HSE06's, less the 0.01 eV that the coupling takes from the gap in r²SCAN on this structure.", "The remaining notes are on the crystal's structure and ground state.", "Learned potentials relaxed some other structures of this formula and put them higher, and DFT didn't calculate them, so one may still be lower."]}, "run_times": {"this_property": ["HSE06 single point with band energies (20 atoms, 20 k-points, bands at 6 k-points): 42 s on 32 vCPUs (AMD EPYC).", "r²SCAN single point (20 atoms, 16 k-points): 17 s on 4 vCPUs (AMD EPYC).", "r²SCAN single point (20 atoms, 72 k-points): 11 s on 16 vCPUs (AMD EPYC).", "r²SCAN single point with band energies, 2 runs (20 atoms, 16 k-points): 9 s (bands at 15 k-points) and 15 s (bands at 46 k-points) on 16 vCPUs (AMD EPYC).", "r²SCAN+SOC single point with band energies (20 atoms, 16 k-points, with a search for the band edges over many further k-points): 24 s on 16 vCPUs (AMD EPYC).", "Together these used 39 vCPU-minutes.", "Of these, the runs added for a study of the band edges with spin–orbit coupling (methods run: r²SCAN, r²SCAN+SOC) used 17 vCPU-minutes.", "A calculation may also rest on runs that weren't added for it."]}}